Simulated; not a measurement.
{"formula": "Ca4PdPt3", "space_group": "P4/mmm", "property": "Bader charges", "method": {"name": "r²SCAN, with Bader's analysis of the density", "program": "our DFT code", "known_error": "In our tests on over 100 crystals, our DFT code's and VASP's mean charges of an element differed by 0.01 e in the median, and by about 0.3 e at most, in perchlorates, where our DFT code's match a calculation with all the electrons."}, "notes": ["Sites are numbered by element in the order of the structure's list, and are given only where an element's atoms differ by 0.05 e or more.", "A Bader charge is not an oxidation state: in a salt it's usually smaller, and in an alloy it also counts how the atoms share the space.", "Our own script averages the atoms' charges, and gives any maximum of the density on a bond between two like atoms of a non-metal or metalloid to those atoms.", "Electrons between the atoms, as in an electride, count as an atom's unless the density has a maximum there.", "The values leave out spin–orbit coupling."], "values": {"mean_charges_e": {"Ca": 1.36, "Pd": -1.05, "Pt": -1.46}, "charges_of_unlike_sites_e": {"Pt1": -1.47, "Pt2": -1.52, "Pt3": -1.39}, "mean_basin_volumes_Å3": {"Ca": 12.7, "Pd": 26.9, "Pt": 29.9}}, "structure": {"cell": {"a": 4.912, "c": 6.939}, "sites": [["Ca", "4i", 0, 0.5, 0.2533], ["Pd", "1a", 0, 0, 0], ["Pt", "1b", 0, 0, 0.5], ["Pt", "1c", 0.5, 0.5, 0], ["Pt", "1d", 0.5, 0.5, 0.5]], "relaxed_in": "r²SCAN", "starting_structure": "a calculated one from the Alexandria database"}, "ground_state": {"method": "r²SCAN", "program": "our DFT code", "energy_above_hull_meV_per_atom": 34, "magnetic_order": "none"}, "run_times": {"this_property": ["Our DFT code, r²SCAN single point with Bader charges (8 atoms, 490 k-points): 15 s on 4 vCPUs (AMD EPYC)."]}}